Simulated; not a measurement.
{"material": "amorphous SrTiO₃", "defect": "Cl in place of O", "method": "These results are calculated by density functional theory, in the hybrid HSE06 unless a key names another functional. The film is modelled by 6 periodic cells, with no surface, which were chosen from 8 for a low energy and a wide gap. First the learned potential PET-MAD-S 1.6 quenched them from the melt at about 60 K/ps, with springs to keep hot anions from pairing. r²SCAN then aged each by keeping whichever of over 100 local disturbances lowered it, and r²SCAN+rVV10 relaxed it to zero stress. Plain r²SCAN then relaxed its atoms once more. Each site is a random O atom of a cell. The film only relaxes about the defect, and isn't melted or annealed with it, so an impurity that was there during growth may be bonded otherwise. Our plane-wave PAW DFT code relaxed each charge at fixed volume and spin, first in r²SCAN (500 eV) from distorted starts and from the neighbouring charges' structures, and then in HSE06 (450 eV) from the best of those, at Γ. Spin–orbit coupling and zero-point motion are left out. Charged cells have Kumagai and Oba's correction, and vertical levels that of Gake et al., both in our own code, with the film's dielectric constants from perturbation theory in r²SCAN, at Γ in one to three of its cells.", "known_error": "In our tests, mostly on vacancies, H and main-group guests in oxides and nitrides, a site's thermodynamic level in HSE06 moved by 0.05 eV in VASP at the same structures (root mean square), by 0.2 in a cell four times as large, and by 0.2 with 60% more starts, which moved a mean of six sites by 0.1. Most hardly moved, and a few by 1 eV or more. Those starts moved HSE06's vertical levels by 0.4 eV, and formation energies in both HSE06 and r²SCAN by 0.2, apart from two sites in Si₃N₄. Where we compared them, HSE06's gaps of such cells lay from about 1.5 eV under measured ones (SiO₂ and AlN) to about 1 over (Nb₂O₅), so whether a level near an edge is in a real film's gap isn't settled.", "check_against_measurements": "In HSE06, eleven vertical levels in amorphous oxides were 0.9 eV from measured absorption, photoemission and detrapping energies (root mean square), which misses our bar of 0.6, though an absorption also has the attraction that these leave out. The error in a change was 1.2 eV, against 2.1 for predicting none. HSE06's thermodynamic levels in two silicate glasses failed against redox potentials in melts: under 80% of pairs were in order, and changes were worse than predicting none. A melt compensates each charge and these cells don't, and the errors follow the defect's charge, by about 1 eV for each unit.", "definitions": "A level is the Fermi level at which two relaxed charges are equal in energy, whatever barrier lies between them. A vertical level keeps the atoms of its first charge, and has no attraction between electron and hole. Each method's edges are its own highest filled and lowest empty levels of the same cell with nothing added. They can be tail states, and they and the film's own traps can lie on the miscoordinated atoms that a fast quench leaves. U is the level at which a charge gains an electron less that at which it loses one. It is given only at sites where every carrier is on or beside the defect, so its mean needn't be the difference of the mean levels. A carrier counts as spread if under about half of it lies in a sphere of 15 atoms' volume. So small a cell can't hold a shallow, hydrogen-like state. A state with no unpaired electron is spin-restricted. Each method has its own state of each charge, which is the lowest that it found, except that one with a spread carrier has to be 0.7 eV lower to count, and one with a carrier trapped elsewhere 0.5 eV. Charges that weren't tried can be lower, as the film itself can trap further carriers. A bond is any contact within 0.45 Å of the covalent radii's sum that no third atom bridges at over 80°. Formation energies have the Fermi level at the method's own valence edge, and exchange atoms with Cl₂ molecules and O₂ molecules. They leave out what the glass itself gained, where undoing the defect shows a gain. An atom's spin or share is that in its Voronoi cell.", "charges_tried": ["+1", "0", "−1"], "site": "2 of 6", "place_angstrom": [1.91, 8.58, 10.61], "bonds_of_the_O_that_was_there_in_r2scan": "Ti at 1.88, Ti at 2.05, Sr at 2.40 Å", "the_host_cells_atoms_by_number_of_bonds_in_r2scan": {"O": {"3": 7, "4": 38, "5": 17, "6": 1}, "Sr": {"6": 3, "7": 11, "8": 7}, "Ti": {"5": 13, "6": 8}}, "structure_before_relaxing_made_from_the_r2scan_host": {"lattice_angstrom": [[11.534, 0.091, -0.098], [0.096, 11.229, 0.126], [-0.103, 0.135, 11.488]], "positions_angstrom": {"O1": [8.38, 7.95, 10.13], "O2": [4.61, 2.37, 6.83], "O3": [7.2, 2.28, 3.67], "O4": [6.76, 10.89, 2.74], "O5": [7.69, 5.24, 9.97], "O6": [11.36, -0.36, 6.58], "O7": [10.7, 9.31, 10.95], "O8": [5.67, 4.85, 3.62], "O9": [4.94, 5.02, 6.46], "O10": [11.54, 4.86, 2.62], "O11": [4.14, 9.87, 1.78], "O12": [8.51, 5.2, 7.33], "O13": [3.15, 4.48, 2.19], "O14": [4.56, 5.57, 9.33], "O15": [10.23, 6.51, 8.68], "O16": [1.41, 1.75, 7.36], "O17": [5.02, 7.64, 6.05], "O18": [3.76, 7.0, 0.78], "O19": [5.46, 4.65, 0.82], "O20": [0.33, 8.1, 3.6], "O21": [6.53, 7.17, 8.21], "O22": [9.81, 6.85, 0.97], "O23": [11.4, 7.83, 6.53], "O24": [1.62, 9.09, 1.48], "O25": [8.96, 10.91, 8.82], "O26": [3.19, 9.41, 5.49], "O27": [11.47, 4.99, 6.57], "O28": [7.62, 8.98, 4.73], "O29": [4.01, 6.8, 3.72], "O30": [1.6, 4.91, 4.54], "O31": [1.08, 2.58, 1.64], "O32": [8.16, 2.4, 9.45], "O33": [10.43, 3.26, 4.6], "O34": [7.47, 1.26, 6.22], "O35": [4.3, 1.91, 1.58], "O36": [8.81, 4.68, 2.22], "O37": [8.95, 0.12, 3.73], "O38": [-1.6, 1.86, 7.68], "O39": [2.69, 11.01, 11.24], "O40": [9.75, 9.31, 2.16], "O41": [7.08, 6.46, 5.16], "O42": [8.62, 1.1, 1.15], "O43": [3.93, 11.09, 7.53], "O44": [9.85, 6.05, 4.87], "O45": [2.6, 3.55, 10.88], "O46": [6.22, 7.1, 2.01], "O47": [0.29, 2.51, 9.98], "O48": [0.62, 5.16, 0.01], "O49": [7.99, 9.84, 0.37], "O50": [10.23, 3.5, 0.21], "O51": [2.38, 2.31, 4.07], "O52": [5.19, 2.52, 10.67], "O53": [3.86, 8.23, 8.31], "O54": [6.14, 9.72, 6.91], "O55": [5.38, 0.42, 4.87], "O56": [0.51, 10.89, 3.69], "O57": [8.76, 8.02, 7.04], "O58": [0.46, 11.06, 9.52], "O59": [2.68, 6.05, 7.46], "O60": [5.0, 9.24, 10.86], "O61": [0.21, 11.08, 0.99], "O62": [6.3, 0.81, 8.45], "Sr63": [5.18, 9.21, 3.76], "Sr64": [6.05, 3.64, 8.62], "Sr65": [1.92, 0.25, 5.49], "Sr66": [8.41, 7.09, 3.1], "Sr67": [1.54, 6.69, 1.9], "Sr68": [2.83, 1.34, 9.32], "Sr69": [2.33, 0.44, 1.95], "Sr70": [2.2, 6.3, 9.93], "Sr71": [10.47, 1.81, 2.69], "Sr72": [7.65, 3.33, 0.41], "Sr73": [10.14, 9.52, 5.13], "Sr74": [10.64, 9.05, 8.55], "Sr75": [5.95, 6.85, 10.92], "Sr76": [9.91, 0.92, 10.69], "Sr77": [8.11, 4.1, 5.07], "Sr78": [2.45, 3.83, 6.55], "Sr79": [1.92, 7.34, 5.42], "Sr80": [4.8, 2.63, 3.85], "Sr81": [10.02, 4.0, 8.96], "Sr82": [5.58, 0.08, 0.41], "Sr83": [6.84, 9.65, 9.26], "Ti84": [10.31, 6.44, 6.81], "Ti85": [1.03, 10.15, 11.15], "Ti86": [4.27, 9.33, 6.96], "Ti87": [4.43, 6.47, 7.77], "Ti88": [-0.35, 4.73, 4.76], "Ti89": [0.15, 9.56, 2.52], "Ti90": [4.87, 5.97, 2.19], "Ti91": [7.12, 8.12, 6.22], "Ti92": [3.61, 8.89, 0.33], "Ti93": [4.18, 3.4, 11.87], "Ti94": [9.34, 8.48, 0.13], "Ti95": [5.41, 0.78, 6.79], "Ti96": [8.18, 6.44, 8.71], "Ti97": [11.46, 0.96, 7.76], "Ti98": [0.76, 3.48, 11.42], "Ti99": [7.25, 0.69, 4.36], "Ti100": [10.25, 5.04, 1.25], "Ti101": [8.2, 1.19, 8.06], "Ti102": [8.43, 10.74, 2.06], "Ti103": [5.31, 6.03, 5.0], "Ti104": [1.8, 3.7, 3.04], "Cl105": [1.91, 8.58, 10.61]}}, "gap_in_hse06_ev": 5.0, "gap_in_r2scan_ev": 3.65, "levels": [{"charges": "+1/0", "above_valence_edge_in_hse06_ev": 3.99, "below_conduction_edge_in_hse06_ev": 1.01, "above_valence_edge_in_r2scan_ev": 3.39, "notes_on_hse06": ["Here the spin changes on the atoms beside the Cl, and hardly on the Cl itself."]}, {"charges": "0/−1", "above_valence_edge_in_hse06_ev": 4.25, "below_conduction_edge_in_hse06_ev": 0.75, "above_valence_edge_in_r2scan_ev": 3.93, "notes_on_hse06": ["Here a carrier lies mainly on the film's atoms beyond the defect's first neighbours at charge −1, in a trap that the film has anyway or that the defect made."]}], "vertical_levels": [{"from_charge": "0", "to_charge": "+1", "above_valence_edge_in_hse06_ev": 2.81, "below_conduction_edge_in_hse06_ev": 2.2}], "states_in_hse06": [{"charge": "+1", "unpaired_electrons": 0, "lowest_of_the_charges_tried_at_fermi_levels": "below 3.99 eV", "formation_energy_in_hse06_ev": -2.02, "formation_energy_in_r2scan_ev": -1.19, "correction_included_in_hse06_ev": 0.18, "bonds_of_the_added_Cl": "Ti at 2.50, Sr at 2.78, Sr at 2.94, Ti at 2.98 Å", "other_minima": [{"uncorrected_energy_over_this_in_hse06_ev": 0.05, "unpaired_electrons": 0}], "unpaired_electrons_tried_in_either_method": [0], "starts": {"HSE06": 3, "r²SCAN": 8}, "largest_force_ev_per_angstrom": 0.03, "relaxed_positions_of_atoms_that_moved_over_0.15_angstrom": {"O2": [4.46, 2.3, 7.09], "O7": [10.6, 9.45, 10.93], "O8": [5.76, 4.93, 3.48], "O9": [4.83, 4.89, 6.28], "O10": [11.54, 5.07, 2.67], "O11": [4.08, 10.06, 1.87], "O14": [4.48, 5.34, 9.16], "O16": [1.35, 1.64, 7.26], "O18": [3.79, 7.26, 0.86], "O19": [5.36, 4.76, 0.72], "O20": [0.55, 8.2, 3.56], "O24": [1.49, 9.04, 1.13], "O28": [7.63, 8.77, 4.68], "O31": [0.91, 2.72, 1.79], "O34": [7.35, 1.39, 6.28], "O35": [4.57, 1.96, 1.76], "O36": [8.91, 4.61, 2.12], "O37": [8.91, 0.14, 3.9], "O40": [9.91, 9.44, 2.32], "O41": [7.1, 6.3, 5.24], "O42": [8.57, 1.09, 1.31], "O45": [2.57, 2.84, 11.32], "O47": [0.72, 3.46, 9.61], "O48": [0.88, 5.22, 0.12], "O49": [8.1, 9.85, 0.51], "O50": [10.4, 3.6, 0.07], "O53": [4.17, 8.12, 8.37], "O56": [0.69, 10.97, 3.52], "O58": [0.28, 11.38, 9.57], "O59": [2.66, 6.08, 7.31], "O60": [5.01, 9.43, 10.97], "O61": [0.21, 11.3, 0.89], "Sr66": [8.29, 6.88, 3.1], "Sr69": [2.38, 0.78, 1.78], "Sr70": [1.15, 5.88, 9.16], "Sr73": [10.11, 9.38, 5.07], "Sr75": [5.6, 6.86, 10.73], "Sr76": [9.55, 0.64, 10.76], "Sr77": [8.2, 3.98, 5.29], "Sr80": [4.8, 2.78, 3.98], "Sr81": [9.92, 3.86, 8.96], "Sr82": [5.75, 0.16, 0.52], "Ti85": [0.85, 10.4, 11.14], "Ti92": [3.64, 9.1, 0.45], "Ti97": [11.37, 0.92, 7.62], "Ti102": [8.47, 10.74, 2.26], "Cl105": [1.71, 8.55, 9.68]}}, {"charge": "0", "unpaired_electrons": 1, "carriers": "on or beside the defect", "lowest_of_the_charges_tried_at_fermi_levels": "above 3.99 eV and below 4.25 eV", "formation_energy_in_hse06_ev": 1.97, "formation_energy_in_r2scan_ev": 2.2, "bonds_of_the_added_Cl": "Ti at 2.49, Sr at 2.77, Sr at 2.93, Ti at 3.06 Å", "atoms_with_most_spin": [{"atom": "Ti85", "spin": 0.82, "from_the_added_atom_angstrom": 2.5, "bonds": "O at 1.84, O at 1.99, O at 2.05, O at 2.08, O at 2.09, Cl at 2.49 Å"}], "other_minima": [{"uncorrected_energy_over_this_in_hse06_ev": 0.1, "unpaired_electrons": 1}], "unpaired_electrons_tried_in_either_method": [1], "starts": {"HSE06": 3, "r²SCAN": 9}, "largest_force_ev_per_angstrom": 0.039, "relaxed_positions_of_atoms_that_moved_over_0.15_angstrom": {"O7": [10.55, 9.43, 10.88], "O9": [4.89, 4.95, 6.34], "O10": [11.54, 5.06, 2.66], "O11": [4.13, 10.08, 1.91], "O14": [4.48, 5.37, 9.18], "O16": [1.36, 1.7, 7.21], "O18": [3.81, 7.24, 0.9], "O19": [5.38, 4.78, 0.76], "O20": [0.48, 8.18, 3.55], "O24": [1.57, 9.05, 1.22], "O25": [8.83, 10.84, 8.73], "O31": [0.93, 2.72, 1.76], "O35": [4.54, 1.97, 1.75], "O38": [-1.72, 1.85, 7.57], "O40": [9.85, 9.39, 2.25], "O45": [2.58, 2.89, 11.28], "O47": [0.69, 3.47, 9.6], "O48": [0.9, 5.24, 0.09], "O50": [10.39, 3.63, 0.08], "O52": [5.32, 2.57, 10.81], "O53": [4.17, 8.15, 8.39], "O56": [0.66, 10.92, 3.57], "O58": [0.28, 11.48, 9.49], "O59": [2.68, 6.1, 7.29], "O60": [5.06, 9.39, 11.02], "O61": [0.15, 11.24, 0.97], "Sr68": [2.69, 1.28, 9.28], "Sr69": [2.37, 0.74, 1.76], "Sr70": [1.14, 5.89, 9.12], "Sr75": [5.62, 6.88, 10.76], "Sr76": [9.59, 0.65, 10.72], "Sr77": [8.17, 4.04, 5.2], "Sr80": [4.8, 2.74, 3.99], "Sr81": [9.89, 3.88, 8.94], "Sr82": [5.73, 0.19, 0.5], "Ti85": [0.84, 10.35, 11.15], "Ti92": [3.66, 9.15, 0.49], "Ti97": [11.37, 0.97, 7.58], "Ti98": [0.78, 3.63, 11.38], "Cl105": [1.69, 8.55, 9.67]}}, {"charge": "−1", "unpaired_electrons": 2, "carriers": "some trapped elsewhere in the film", "lowest_of_the_charges_tried_at_fermi_levels": "above 4.25 eV", "formation_energy_in_hse06_ev": 6.22, "formation_energy_in_r2scan_ev": 6.14, "correction_included_in_hse06_ev": 0.02, "bonds_of_the_added_Cl": "Ti at 2.45, Sr at 2.75, Sr at 2.83 Å", "atoms_with_most_spin": [{"atom": "Ti90", "spin": 0.82, "from_the_added_atom_angstrom": 5.8, "bonds": "O at 1.81, O at 2.04, O at 2.04, O at 2.08, O at 2.20, O at 2.44 Å"}, {"atom": "Ti85", "spin": 0.79, "from_the_added_atom_angstrom": 2.4, "bonds": "O at 1.94, O at 1.97, O at 2.02, O at 2.02, O at 2.04, Cl at 2.45 Å"}], "other_minima": [{"uncorrected_energy_over_this_in_hse06_ev": 0.06, "unpaired_electrons": 2}, {"uncorrected_energy_over_this_in_hse06_ev": 0.86, "unpaired_electrons": 0, "carriers": "on or beside the defect"}], "unpaired_electrons_tried_in_either_method": [0, 2], "starts": {"HSE06": 4, "r²SCAN": 26}, "largest_force_ev_per_angstrom": 0.047, "relaxed_positions_of_atoms_that_moved_over_0.15_angstrom": {"O7": [10.56, 9.44, 10.91], "O8": [5.72, 4.75, 3.72], "O18": [3.62, 7.12, 0.57], "O20": [0.49, 8.16, 3.6], "O24": [1.51, 8.95, 1.24], "O29": [3.91, 6.76, 3.84], "O47": [0.29, 2.66, 10.03], "O49": [7.94, 9.69, 0.54], "O53": [4.13, 8.27, 8.36], "O58": [0.37, 11.24, 9.44], "Sr67": [1.68, 6.7, 2.04], "Sr70": [2.4, 5.94, 10.09], "Ti85": [0.85, 10.2, 11.13], "Cl105": [1.61, 8.51, 9.53]}}]}